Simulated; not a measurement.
{"formula": "BaMg2Si2", "space_group": "I4/mmm", "property": "relaxed structure and formation energy", "method": {"name": "r²SCAN", "program": "dft", "known_error": "On alloys and other crystals with few anions or none in our tests, it missed measured formation enthalpies by 0.05 eV per atom and volumes by 1.5% on average."}, "notes": ["A learned potential took the relaxation's first steps, and DFT finished it. No distortion of lower symmetry was looked for, except any that an order of spins or orbitals brings, so the crystal may be unstable against one.", "The hull is built from a list of measured and predicted phases of these elements, in the same method. Most of those were relaxed by a learned potential and then loosely by DFT, which in a few left the potential's cell as it was.", "The states at the Fermi level are averaged over about 0.1 eV.", "The formation energy is relative to bcc Ba, hcp Mg and diamond Si."], "caution": "Some of these results are doubtful; see the notes after them.", "values": {"formation_energy_eV_per_atom": -0.403, "energy_above_hull_meV_per_atom": 0, "cohesive_energy_eV_per_atom": 3.36, "band_gap_eV": 0.0, "states_at_fermi_level_per_eV_per_atom": 0.15, "unenhanced_sommerfeld_coefficient_mJ_per_K2_per_mol_of_atoms": 0.36, "density_g_per_cm3": 3.37, "volume_Å3_per_atom": 23.87, "magnetic_order": "none", "dimensions_of_bonding": 3, "is_polar": false, "nearest_neighbours_Å": {"Si–Si": 2.48, "Mg–Si": 2.78, "Ba–Si": 3.51}, "neighbours": {"Ba": "8 Si at 3.51 Å and 8 Mg at 3.61 Å", "Mg": "4 Si at 2.78 Å, 4 Mg at 3.29 Å and 4 Ba at 3.61 Å", "Si": "1 Si at 2.48 Å, 4 Mg at 2.78 Å and 4 Ba at 3.51 Å"}, "lowest_mixture_of_other_formulas": [{"formula": "Ba2Mg3Si4", "space_group": "C2/m", "share_of_atoms": 0.45, "formation_energy_eV_per_atom": -0.415, "structure_is_from": "the Materials Project"}, {"formula": "BaMg4Si3", "space_group": "P4/mmm", "share_of_atoms": 0.4, "formation_energy_eV_per_atom": -0.339, "structure_is_from": "the Materials Project"}, {"formula": "BaMgSi", "space_group": "P4/nmm", "share_of_atoms": 0.15, "formation_energy_eV_per_atom": -0.477, "structure_is_from": "the Materials Project"}], "energy_above_that_mixture_meV_per_atom": -9}, "measured": ["Measured at an unlisted temperature: a = 4.650 Å and c = 11.090 Å (Zeitschrift für Naturforschung B 25, 1350, 1970; COD 7222654). The relaxed volume is 0.5% smaller. In the measured cell, the relaxed fractional coordinates put every atom within 0.01 Å of its measured place.", "Measured: volume 23.98 Å³/atom (diffraction)."], "structure": {"cell": {"a": 4.652, "c": 11.029}, "sites": [["Ba", "2a", 0, 0, 0], ["Mg", "4d", 0, 0.5, 0.25], ["Si", "4e", 0, 0, 0.3878]], "relaxed_in": "r²SCAN", "before_relaxation": {"source": "a measured one from the Crystallography Open Database", "space_group": "I4/mmm", "cell": {"a": 4.65, "c": 11.09}, "sites": [["Ba", "2a", 0, 0, 0], ["Mg", "4d", 0, 0.5, 0.25], ["Si", "4e", 0, 0, 0.388]]}}, "notes_on_the_results": {"notes": ["Learned potentials relaxed some other structures of this formula and put them higher, and DFT didn't calculate them, so one may still be lower. The nearest is in space group P4/nmm, and is estimated to lie about 30 meV per atom higher.", "The relaxed crystal is itself among the listed phases, one from the Materials Project, and the Materials Project or the COD lists a sample in its space group.", "No moments survive from a start with parallel spins.", "It has no gap, as the valence and conduction bands overlap, by at least 0.62 eV."]}, "run_times": {"relaxation_and_ground_state": ["r²SCAN single point, 4 runs (5 atoms): from 3 s (256 k-points, light settings) to 16 s (75 k-points, spin-polarised) on 4 vCPUs, summing to 35 s.", "r²SCAN relaxation (5 atoms, 400 k-points, 4 steps): 16 s on 4 vCPUs (Intel Xeon).", "r²SCAN single point with band energies, 3 runs (5 atoms, 400 k-points): from 5 s (bands at 6 k-points) to 14 s (bands at 13 k-points) on 4 vCPUs, summing to 29 s.", "r²SCAN single point with band energies (5 atoms, 400 k-points, bands at 557 k-points): 4 s on 16 vCPUs (AMD EPYC).", "Together these used 6.4 vCPU-minutes."]}}